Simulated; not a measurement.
{"formula": "Y2CoCu", "space_group": "Amm2", "property": "magnetic ground state among collinear orders", "method": {"name": "r²SCAN", "program": "dft", "known_error": "On metals of V to Ni other than oxides and halides in our tests, it told rightly whether a magnet has a net moment or is an antiferromagnet in 82 of 96, made strong magnets' net moments 14% too large on average, and gave moments to 13 of 22 that have no magnetic order. Its competing phases and elements may have used any of our builds. Put on one zero, their energies agreed within 0.13 meV per atom in nine of ten, but about one magnetic run in fifty ended in another state."}, "notes": ["The moments are spins alone, and a site's is that within a sphere whose radius is about 0.4 of its atom's shortest bond.", "A label such as Y1 counts that element's sites, in the structure's order.", "Moments that are too large can reverse the polarisation's sign, as they do in iron.", "r²SCAN puts the magnetic metals Cr, Fe and Co too low in energy beside many of their compounds, so one that has been made can seem unstable, most of all where that element is among its competing phases.", "In our tests r²SCAN made most magnetic metals' net moments too large, a few by over half. A weak moment can be several times too large, and even a large one may not be real."], "caution": "Some of these results are doubtful; see the notes after them.", "structure": {"cell": {"a": 4.377, "b": 3.742, "c": 10.253}, "sites": [["Y", "2a", 0, 0, 0], ["Y", "2b", 0.5, 0, 0.2813], ["Co", "2a", 0, 0, 0.7096], ["Cu", "2b", 0.5, 0, 0.5742]], "relaxed_in": "r²SCAN", "starting_structure": "a calculated one from the Alexandria database"}, "values": {"magnetic_order": "ferromagnetic", "kind_of_order_is_decided_in_this_method": false, "net_moment_μB_per_formula_unit": 0.61, "magnetisation_T": 0.085, "site_moments_μB": {"Y1": -0.13, "Y2": -0.12, "Co": 1.39}, "spin_polarisation_at_fermi_level_percent": -11, "list_of_orders": [{"order": "parallel spins", "energy_meV_per_magnetic_atom": 0}, {"order": "spins opposed in none of the Co–Co pairs at 3.75 Å, none at 4.38 Å and all at 5.46 Å", "energy_meV_per_magnetic_atom": 2.0}, {"order": "spins opposed in none of the Co–Co pairs at 3.75 Å, half at 4.38 Å and half at 5.46 Å", "energy_meV_per_magnetic_atom": 6.6}, {"order": "spins opposed in none of the Co–Co pairs at 3.75 Å, all at 4.38 Å and none at 5.46 Å", "energy_meV_per_magnetic_atom": 9.0}, {"order": "spins opposed in all of the Co–Co pairs at 3.75 Å, none at 4.38 Å and half at 5.46 Å", "energy_meV_per_magnetic_atom": 85}]}, "ground_state": {"method": "r²SCAN", "program": "dft", "energy_above_hull_meV_per_atom": 54}, "notes_on_the_results": {"notes": ["By their coarse meshes of k-points, the list's energies can be several meV off.", "The polarisation is averaged over about 0.1 eV, and is negative since it favours the minority spin.", "The magnetic order is undecided, since the lowest states are too close to rank with confidence. One of them has opposed spins and no net moment, and the values are for another.", "No state is clearly lower than this one, of those found from 11 collinear starts. The list's distances and energies, per Co, are from rougher runs with fewer k-points, on the structure relaxed from parallel spins. With the two compared states relaxed and with the full k-points, the best other state lies 0.3 meV per Co lower. That is so slight that parallel spins are shown by convention. The list leaves out further states, from +28 up."]}}